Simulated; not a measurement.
{"formula": "La2Au5Al8Si2", "space_group": "Cmmm", "property": "electric field gradients and quadrupole couplings", "method": {"name": "r²SCAN", "program": "dft", "known_error": "These runs use's own PAW data, which differ from the ground state's."}, "notes": ["The gradients are for atoms at rest. Vzz is the tensor's principal value of largest size. A coupling is the size of eQVzz/h, for the isotope's tabulated quadrupole moment Q (Stone, IAEA, INDC(NDS)-0833, 2021). A site's number counts its element's sites in the structure's order.", "Spin–orbit coupling is left out, which can move the gradients at and beside Au. In our tests it moved some heavy elements' by next to nothing, and Bi's in Bi₂Se₃ by over half."], "caution": "Some of these results are doubtful; see the notes after them.", "structure": {"cell": {"a": 4.279, "b": 35.944, "c": 4.311}, "sites": [["La", "4i", 0, 0.2004, 0], ["Au", "2c", 0.5, 0, 0.5], ["Au", "4i", 0, 0.0824, 0], ["Au", "4j", 0, 0.3357, 0.5], ["Al", "4i", 0, 0.3763, 0], ["Al", "4i", 0, 0.4587, 0], ["Al", "4j", 0, 0.0418, 0.5], ["Al", "4j", 0, 0.1236, 0.5], ["Si", "4j", 0, 0.2665, 0.5]], "relaxed_in": "r²SCAN", "starting_structure": "a guess, made by putting other elements into another crystal's structure, and relaxing or resizing it with learned potentials"}, "values": {"sites": {"La": {"Vzz_1e21_V_per_m2": 5.85, "asymmetry": 0.02, "isotope": "139La", "quadrupole_coupling_size_MHz": 29.2, "highest_NQR_line_MHz": 6.25}, "Au1": {"Vzz_1e21_V_per_m2": -7.21, "asymmetry": 0.19, "Vzz_axis": "along b", "isotope": "197Au", "quadrupole_coupling_size_MHz": 95.4, "highest_NQR_line_MHz": 48.0}, "Au2": {"Vzz_1e21_V_per_m2": 7.84, "asymmetry": 0.09, "Vzz_axis": "along b", "isotope": "197Au", "quadrupole_coupling_size_MHz": 104, "highest_NQR_line_MHz": 51.9}, "Au3": {"Vzz_1e21_V_per_m2": -5.8, "asymmetry": 0.39, "Vzz_axis": "along b (towards a neighbouring Si)", "isotope": "197Au", "quadrupole_coupling_size_MHz": 76.7, "highest_NQR_line_MHz": 39.3}, "Al1": {"Vzz_1e21_V_per_m2": 0.89, "asymmetry": 0.58, "isotope": "27Al", "quadrupole_coupling_size_MHz": 3.15, "highest_NQR_line_MHz": 0.893}, "Al2": {"Vzz_1e21_V_per_m2": -0.2, "asymmetry": 0.08, "isotope": "27Al", "quadrupole_coupling_size_MHz": 0.698, "highest_NQR_line_MHz": 0.209}, "Al3": {"Vzz_1e21_V_per_m2": 0.22, "asymmetry": 0.91, "isotope": "27Al", "quadrupole_coupling_size_MHz": 0.793, "highest_NQR_line_MHz": 0.213}, "Al4": {"Vzz_1e21_V_per_m2": 0.68, "asymmetry": 0.98, "isotope": "27Al", "quadrupole_coupling_size_MHz": 2.42, "highest_NQR_line_MHz": 0.643}, "Si": {"Vzz_1e21_V_per_m2": 3.25, "asymmetry": 0.21}}}, "ground_state": {"method": "r²SCAN", "program": "dft", "energy_above_hull_meV_per_atom": 1, "magnetic_order": "none"}, "notes_on_the_results": {"notes": ["At Au1, a coarser mesh of k-points changes the gradient by 24%.", "At Au3, a coarser mesh of k-points changes the gradient by 7%.", "By Löwdin's projections in the DFT code, Au1's d orbitals hold 9.49 electrons, and dxy + dx²−y² − (dxz + dyz)/2 − dz² is 0.00, with z along the axis of Vzz; Au2's d orbitals hold 9.50 electrons, and dxy + dx²−y² − (dxz + dyz)/2 − dz² is −0.02, with z along the axis of Vzz; Au3's d orbitals hold 9.52 electrons, and dxy + dx²−y² − (dxz + dyz)/2 − dz² is +0.02, with z along the axis of Vzz. These counts move charge from anions to cations, so they compare only between sites with like neighbours, and to about 0.03 electron. A positive imbalance makes Vzz more positive, but uneven p orbitals, which aren't counted, often outweigh it.", "The gradient at Au1, Au2 and Au3 is less sure than the known error says. Those of linear gold(I) were 11 to 38% too small, and those of square-planar gold(III) up to 1.9 mm/s off, most of all where the measured one is near zero.", "At La, Al1, Al2, Al3, Al4 and Si, a coarser mesh of k-points may change the gradient by up to a quarter, or by 0.04 × 10²¹ V/m² where it is small.", "Where the asymmetry is near 1, Vzz's sign and axis say little."]}, "run_times": {"this_property": ["r²SCAN single point with electric field gradients (17 atoms, 675 k-points): 3.5 min on 4 vCPUs (Intel Xeon).", "r²SCAN single point with electric field gradients on a coarser k-mesh as a check (17 atoms, 480 k-points): 62 s on 4 vCPUs (Intel Xeon).", "r²SCAN single point (17 atoms, 480 k-points): 24 s on 16 vCPUs (AMD EPYC).", "Together these used 24 vCPU-minutes."]}}